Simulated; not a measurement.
{"formula": "Na2ZnAlF7", "space_group": "Imma", "property": "orbital make-up of the electronic states", "method": {"name": "r²SCAN, with Löwdin's projections of the states", "program": "our DFT code", "known_error": "In our tests on 61 crystals, our DFT code and VASP agreed within 0.05 eV on a centre and 1 point on a share nine times in ten, but another choice of orbitals often changes a share by 10 to 60% of itself, and typically moves a centre by 0.1 eV, or by 0.3 for an early metal's d and 0.7 for a metal's p."}, "notes": ["Our DFT code projects the states on free atoms' orbitals, made orthogonal by Löwdin's method, and our own script averages over energy, so counts and shares are approximate.", "A shell's centre is the mean energy of the middle 80% of its filled states, over all its element's atoms, and its marks are the means around their 10% and 90% points. Its count includes its share of the bonds, so a formally empty shell has one too.", "What a shell has below the lowest energy that is counted, as in the 2s bands of N, O and F, is left out, so its count can be short.", "In our tests against measurement (in arXiv:1505.05245 and arXiv:2007.11150), r²SCAN put the d states of Zn and Cd 1.6 to 3.2 eV too high.", "Energies are from the valence-band top, and states are counted down to −12 eV, or −17 for Zn 3d. A shell may have gaps between its marks, so its centre is a mean and needn't be a level. Weight in a distant band can pull a mark far out, and the centre too.", "The shares of the highest filled and the lowest empty state are means over any states that are degenerate with them. Those within 0.3 eV can differ, since a flatter band nearby can outweigh that state.", "The remaining notes are on the crystal's structure and ground state.", "The gap of a halide in r²SCAN is typically 25 to 35% too narrow, by our tests."], "caution": "Some of these results are doubtful; see the notes after them.", "values": {"filled_shells": {"Zn 3d": {"electrons_per_atom": 10.0, "centre_eV": -2.79, "lower_mark_eV": -4.7, "upper_mark_eV": -0.7}, "Al 3p": {"electrons_per_atom": 0.5, "centre_eV": -4.2, "lower_mark_eV": -5.4, "upper_mark_eV": -2.5}, "F 2p": {"electrons_per_atom": 5.7, "centre_eV": -2.93, "lower_mark_eV": -5.0, "upper_mark_eV": -1.5}}, "shares_within_0.3_eV_of_the_valence_band_top_percent": {"F 2p": 55, "Zn 3d": 43, "the rest": 2}, "shares_within_0.3_eV_of_the_conduction_band_bottom_percent": {"F 2p": 3, "Al 3p": 1, "the rest": 96}, "shares_of_the_highest_filled_state_percent": {"F 2p": 56, "Zn 3d": 43, "the rest": 1}, "shares_of_the_lowest_empty_state_percent": {"F 2p": 1, "the rest": 99}}, "structure": {"cell": {"a": 7.052, "b": 10.104, "c": 7.352}, "sites": [["Na", "4a", 0, 0, 0], ["Na", "4c", 0.25, 0.25, 0.25], ["Zn", "4d", 0.25, 0.25, 0.75], ["Al", "4b", 0, 0, 0.5], ["F", "4e", 0, 0.25, 0.8745], ["F", "8h", 0, 0.0829, 0.278], ["F", "16j", 0.1862, 0.112, 0.5638]], "relaxed_in": "r²SCAN", "starting_structure": "a measured one from the Crystallography Open Database"}, "ground_state": {"method": "r²SCAN", "program": "our DFT code", "energy_above_hull_meV_per_atom": 7, "magnetic_order": "none"}, "notes_on_the_results": {"notes": ["The rest of the states lies in shells that aren't named, such as most elements' outer s, or in no orbital, as between the atoms. At the conduction-band bottom it is so large that the named shells are a poor description. Most metals' empty p shells aren't projected on, so their neighbours' counts and shares take in part of that weight."]}, "run_times": {"this_property": ["Our DFT code, r²SCAN single point with density of states (22 atoms, 5×5×5 k-mesh, 10×10×10 k-mesh for the density of states): 28 s on 16 vCPUs (AMD EPYC)."]}}